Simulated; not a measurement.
{"formula": "Li4NiTiO6", "space_group": "C2", "property": "band gap", "method": {"name": "HSE06, without phonons or spin–orbit coupling, but for the values that name the coupling", "program": "dft", "known_error": "In our tests on eight compounds of Cr, Fe, Co or Ni without moments, HSE06's gap was always wider than the measured one, by 0.5 to 2.3 eV, about as much as it lay above plain r²SCAN's."}, "notes": ["If this gap lies between the filled and the empty d levels of Ni, HSE06 may overstate it, since in pyrite it sets such levels over 1 eV farther apart than GW does (Zhang and Jiang, 2021, Front. Chem. 9, 747972).", "HSE06's band edges were sought on its k-mesh, at points where the ground state's bands lie at or near their edges, and where its own levels pointed to a narrower gap. So a place that symmetry doesn't fix is usually taken from those bands, and is only rough.", "Coordinates of k are in the reciprocal axes of the conventional cell."], "values": {"band_gap_eV": 3.11, "gap_type": "indirect", "valence_top_at": "Γ", "conduction_bottom_at": "near k = (0.16, 1, 0.38)", "least_direct_gap_eV": 3.42, "least_direct_gap_at": "near k = (0.3, 0, −0.17)", "band_gap_with_spin_orbit_eV": 3.1}, "structure": {"cell": {"a": 4.947, "b": 8.582, "c": 5.017, "beta": 109.01}, "sites": [["Li", "2a", 0, 0, 0], ["Li", "2a", 0, 0.3233, 0], ["Li", "2a", 0, 0.6369, 0], ["Li", "2b", 0, 0.1572, 0.5], ["Ni", "2b", 0, 0.4901, 0.5], ["Ti", "2b", 0, 0.8232, 0.5], ["O", "4c", 0.2183, 0.6518, 0.7296], ["O", "4c", 0.2393, 0.4809, 0.2759], ["O", "4c", 0.2445, 0.3392, 0.7262]], "relaxed_in": "r²SCAN+U (U = 2.4 eV on Ni and 1.4 eV on Ti)", "starting_structure": "a calculated one from the Open Quantum Materials Database"}, "ground_state": {"method": "r²SCAN+U", "program": "dft", "energy_above_hull_meV_per_atom": 16, "band_gap_eV": 1.95, "magnetic_order": "none"}, "notes_on_the_results": {"notes": ["The gap with spin–orbit coupling is HSE06's, less the 0.01 eV that the coupling takes from the gap in r²SCAN on this structure."]}, "run_times": {"this_property": ["HSE06 single point with band energies (12 atoms, 100 k-points, bands at 8 k-points): 18 s on 16 vCPUs (AMD EPYC).", "r²SCAN single point, 2 runs (12 atoms): 10 s (100 k-points) and 28 s (448 k-points) on 4 vCPUs (Intel Xeon).", "r²SCAN single point with band energies (12 atoms, 100 k-points, bands at 194 k-points): 8 s on 16 vCPUs (Intel Xeon).", "r²SCAN single point with band energies, 2 runs (12 atoms, 100 k-points): 10 s (bands at 66 k-points) and 11 s (bands at 26 k-points) on 4 vCPUs (Intel Xeon).", "r²SCAN+SOC single point with band energies (12 atoms, 100 k-points, with a search for the band edges over many further k-points): 15 s on 16 vCPUs (AMD EPYC).", "Together these used 15 vCPU-minutes.", "Of these, the runs added for a hybrid functional (methods run: HSE06) used 4.8 vCPU-minutes.", "Of these, the runs added for a study of the band edges with spin–orbit coupling (methods run: r²SCAN, r²SCAN+SOC) used 10 vCPU-minutes.", "A calculation may also rest on runs that weren't added for it."]}}